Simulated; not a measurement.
{"material": "amorphous SiO₂/largely crystalline HfO₂ with an oxide layer of 50% In and 50% U", "family": "dipole layers between amorphous silica and largely crystalline hafnia", "design": {"dopant": "U", "codopant": "In", "share": 50}, "added_cations_1e14_per_cm2": {"In": 3.63, "U": 3.63}, "method": "Learned potentials made this structure. NEP89 quenched the two films, and PET-MAD relaxed them, and then, with every mass set to 25 u, melted the middle of the stack at 5000 K, held it at 3200 K for 4.5 ps, cooled it to 1400 K in 9 ps and then to 100 K, and relaxed it. r²SCAN at 500 eV (PAW, Γ point, dipole correction) then relaxed it for up to 12 steps, towards 0.12 eV/Å. Atoms tagged 0 stayed where the potentials put them, and those tagged 2 moved as one body. The undoped stacks' and crystalline oxides' values were calculated beforehand in the DFT code, with the same PAW files. A threshold shift is the vacuum step of a blank, which is the same stack with a layer of HfO₂, less this stack's.", "check_against_measurements": "This method missed its check: for six elements, differences between mean shifts were 0.32 V off, where 0.25 was allowed and predicting no change gives 0.44. That supports a large change's direction, and not its size. The other quantities are unchecked. No measured shift was compared for In. No measured shift was compared for U.", "limits": "There is no silicon channel, gate metal or fixed charge, and the layer was put at the interface by hand. The potentials have no explicit long-range electrostatics. PET-MAD's energies favour large dipoles more than r²SCAN's do, so it probably exaggerates differences between layers. The slab's free faces can set its gap. The melt's height is fixed by an assumed volume for each oxide, which the added thickness mostly repeats.", "note": "This is one small glass. Its step scatters from glass to glass by 0.6 to 1.2 V, depending on the layer, so only the mean of many is a prediction. A state's shares are as the DFT code divides it among the atoms, and another division would give other shares.", "zero_of_the_shifts": "The blank only adds HfO₂ to HfO₂, which should shift nothing, yet its vacuum step lies 0.26 ± 0.05 V from that of the stack with no layer, for an unknown cause. So the zero of these shifts is unsure by about that much, and those from the blank were mostly more negative than the measured ones. This layer's mean shift is negative from the blank and positive from the stack with no layer, so the calculation doesn't show which way it moves a threshold.", "threshold_shift_of_all_cells_V": {"mean": -0.14, "standard_error": 0.062, "cells": 125, "mean_from_the_stack_with_no_layer": 0.115}, "r2SCAN": {"vacuum_step_hafnia_less_silica_eV": -0.265, "slab_gap_eV": 1.0, "highest_filled_state_shares": {"Si": 0.0, "O": 0.95, "Hf": 0.05, "U": 0.0, "In": 0.0}, "lowest_empty_state_shares": {"Si": 0.0, "O": 0.13, "Hf": 0.0, "U": 0.87, "In": 0.0}, "threshold_shift_V": -0.696, "largest_force_left_eV_per_angstrom": 0.07, "dopants": {"In": {"effective_coordination_number": 5.15, "oxygen_bond_angstrom": 2.134, "share_of_its_oxygens_on_Si": 0.24, "share_of_its_oxygens_on_Hf": 0.67}, "U": {"effective_coordination_number": 4.21, "oxygen_bond_angstrom": 2.008, "share_of_its_oxygens_on_Si": 0.17, "share_of_its_oxygens_on_Hf": 0.61}}, "Si_O_Si_bridges": 43, "oxygens_on_one_Si": 10, "O_O_bonds": 0}, "structure_from_the_learned_potentials": {"cell_angstrom": [10.5, 10.5, 30.0], "elements": "Si O Si O O Si Si O Si O O O O Si O Si O O O O Si O Si O O Si Si Si O O O O Si O O Si O O O Si O O O Si O Si O O O O O O O Si Si O O O O O O O Si Si Si O Si O O Si O O Hf Hf Hf Hf Hf O O O Hf Hf O Hf Hf O O O O O O Hf O O O O O O Hf Hf O Hf O O O O O O Hf O O O Hf O Hf O Hf Hf O O O O O Hf O Hf O O O O O Hf Hf O Hf Hf O O O O O O O O O O O O O U U O In O In O O O U In O O O O O O In O U O", "tags": "11110010100100000000010111100001010100101010001010110011000111111111001122212222211122112112121211111212111212122212112122121212122112212111212211111111111111111111111111", "positions_angstrom": [[7.304, 4.818, 9.211], [4.73, 9.224, 12.237], [0.898, 2.033, 11.278], [9.771, 2.584, 14.929], [0.617, 8.298, 5.883], [5.634, 7.336, 8.563], [5.026, 3.231, 10.918], [6.863, 6.361, 9.013], [6.72, 2.182, 16.209], [8.092, 10.269, 7.959], [0.619, 5.64, 6.018], [5.258, 8.053, 9.97], [3.835, 1.949, 5.392], [0.667, 4.243, 6.848], [4.625, 6.351, 7.737], [8.202, 0.136, 6.364], [4.425, 3.103, 7.634], [7.179, 9.641, 5.552], [0.771, 4.534, 8.447], [8.822, 2.155, 8.593], [4.677, 1.736, 8.472], [6.19, 4.068, 10.138], [8.435, 2.931, 7.226], [1.641, 8.67, 10.104], [5.703, 2.502, 12.195], [3.386, 5.823, 11.634], [4.594, 9.61, 13.817], [1.352, 7.004, 6.478], [7.817, 1.752, 6.242], [5.42, 7.312, 5.391], [9.778, 3.491, 6.526], [9.891, 9.744, 10.502], [3.579, 0.453, 6.035], [4.506, 3.321, 14.385], [2.006, 3.444, 6.416], [5.463, 7.94, 11.583], [9.753, 10.49, 5.884], [1.272, 7.04, 8.112], [6.98, 7.778, 12.184], [5.799, 8.831, 5.957], [6.857, 1.878, 14.567], [2.869, 7.014, 5.93], [2.043, 2.163, 12.372], [7.788, 0.97, 9.007], [6.238, 1.427, 8.796], [0.658, 9.84, 6.38], [8.811, 4.734, 9.814], [2.009, 0.063, 5.826], [0.34, 6.219, 10.373], [0.725, 9.852, 7.989], [7.827, 0.649, 10.582], [5.8, 8.832, 14.611], [3.978, 0.544, 7.613], [3.627, 3.347, 6.238], [10.436, 4.726, 9.848], [1.306, 0.943, 10.085], [5.976, 8.555, 7.55], [4.214, 4.76, 5.639], [7.401, 4.099, 7.749], [2.239, 5.756, 12.78], [8.517, 10.209, 13.0], [4.207, 2.176, 9.978], [5.418, 2.115, 13.744], [1.529, 7.106, 9.697], [9.063, 0.208, 11.545], [3.876, 4.258, 11.501], [0.766, 9.966, 9.636], [0.515, 3.536, 10.76], [4.566, 9.791, 5.474], [4.319, 6.324, 6.134], [10.009, 1.465, 11.918], [2.896, 6.39, 10.204], [6.806, 4.398, 23.077], [9.394, 2.644, 24.176], [4.143, 9.647, 24.169], [4.671, 4.015, 16.612], [9.396, 9.644, 24.173], [8.247, 0.898, 24.601], [5.397, 6.145, 22.593], [2.676, 6.146, 22.788], [1.56, 4.397, 23.08], [2.299, 4.652, 19.259], [4.442, 5.739, 15.614], [7.887, 1.095, 19.046], [9.393, 6.143, 24.175], [5.438, 4.4, 24.552], [1.4, 0.828, 20.938], [6.562, 4.496, 20.832], [0.187, 7.899, 24.542], [8.428, 9.268, 15.439], [5.93, 7.314, 18.608], [1.56, 7.898, 23.072], [6.935, 6.927, 15.934], [8.246, 4.397, 24.604], [1.426, 8.056, 20.989], [0.186, 4.393, 24.55], [8.512, 6.095, 18.492], [9.351, 8.46, 17.972], [10.068, 6.77, 17.236], [9.171, 0.745, 15.036], [3.938, 3.984, 20.248], [6.809, 7.892, 23.074], [9.419, 6.471, 15.374], [2.673, 2.649, 22.792], [4.228, 1.12, 20.188], [10.229, 4.332, 17.198], [1.135, 4.191, 20.812], [0.148, 2.639, 22.594], [0.108, 2.46, 20.419], [7.928, 6.143, 22.782], [6.263, 7.864, 20.912], [5.394, 2.655, 22.592], [6.81, 0.897, 23.074], [2.673, 9.648, 22.78], [10.499, 9.376, 20.549], [5.436, 0.899, 24.541], [5.397, 2.725, 20.527], [5.441, 9.771, 20.457], [8.247, 7.89, 24.601], [9.008, 2.946, 19.29], [7.922, 2.649, 22.787], [2.996, 7.901, 24.599], [8.959, 8.199, 20.709], [4.144, 2.649, 24.178], [0.353, 10.189, 14.364], [1.557, 0.897, 23.074], [6.974, 3.773, 16.424], [2.996, 0.896, 24.6], [1.438, 2.388, 18.848], [0.145, 9.648, 22.588], [5.437, 7.898, 24.545], [7.849, 7.931, 19.154], [2.544, 0.598, 19.202], [2.996, 4.4, 24.609], [4.145, 6.148, 24.178], [5.316, 6.022, 20.171], [5.396, 9.643, 22.585], [2.874, 0.157, 17.161], [3.749, 9.331, 19.587], [6.698, 0.949, 20.936], [0.152, 6.142, 22.595], [3.596, 7.915, 17.166], [0.187, 0.892, 24.548], [7.919, 9.644, 22.792], [2.824, 3.949, 17.375], [4.694, 6.616, 12.111], [5.174, 2.009, 16.602], [6.875, 9.809, 18.962], [1.196, 6.245, 18.374], [5.247, 7.37, 16.516], [1.65, 10.049, 15.792], [9.741, 7.569, 13.108], [2.585, 3.691, 13.552], [1.164, 9.64, 18.843], [7.612, 4.292, 18.374], [7.885, 1.224, 16.85], [9.445, 0.646, 20.197], [3.191, 9.199, 14.512], [0.787, 3.055, 16.342], [0.761, 6.551, 14.286], [1.363, 4.635, 14.95], [4.642, 0.72, 13.854], [1.994, 1.972, 15.346], [0.041, 0.778, 16.605], [6.497, 2.512, 18.877], [3.413, 6.308, 19.824], [2.339, 7.88, 19.059], [5.447, 4.979, 18.228], [8.086, 8.114, 13.97], [1.027, 7.946, 15.956]]}, "structure_after_r2SCAN": {"cell_angstrom": [10.5, 10.5, 30.0], "elements": "Si O Si O O Si Si O Si O O O O Si O Si O O O O Si O Si O O Si Si Si O O O O Si O O Si O O O Si O O O Si O Si O O O O O O O Si Si O O O O O O O Si Si Si O Si O O Si O O Hf Hf Hf Hf Hf O O O Hf Hf O Hf Hf O O O O O O Hf O O O O O O Hf Hf O Hf O O O O O O Hf O O O Hf O Hf O Hf Hf O O O O O Hf O Hf O O O O O Hf Hf O Hf Hf O O O O O O O O O O O O O U U O In O In O O O U In O O O O O O In O U O", "tags": "11110010100100000000010111100001010100101010001010110011000111111111001122212222211122112112121211111212111212122212112122121212122112212111212211111111111111111111111111", "positions_angstrom": [[7.314, 4.826, 9.199], [4.738, 9.169, 12.172], [0.886, 1.992, 11.237], [9.735, 2.495, 14.754], [0.617, 8.298, 5.883], [5.634, 7.336, 8.563], [5.04, 3.207, 10.85], [6.863, 6.361, 9.013], [6.757, 2.092, 15.986], [8.092, 10.269, 7.959], [0.619, 5.64, 6.018], [5.256, 8.071, 9.941], [3.835, 1.949, 5.392], [0.667, 4.243, 6.848], [4.625, 6.351, 7.737], [8.202, 0.136, 6.364], [4.425, 3.103, 7.634], [7.179, 9.641, 5.552], [0.771, 4.534, 8.447], [8.822, 2.155, 8.593], [4.677, 1.736, 8.472], [6.191, 4.069, 10.097], [8.435, 2.931, 7.226], [1.68, 8.651, 10.099], [5.761, 2.414, 12.046], [3.466, 5.812, 11.553], [4.568, 9.581, 13.732], [1.352, 7.004, 6.478], [7.817, 1.752, 6.242], [5.42, 7.312, 5.391], [9.778, 3.491, 6.526], [9.904, 9.672, 10.462], [3.579, 0.453, 6.035], [4.565, 3.265, 14.181], [2.006, 3.444, 6.416], [5.515, 7.918, 11.535], [9.753, 10.49, 5.884], [1.272, 7.04, 8.112], [7.039, 7.776, 12.099], [5.799, 8.831, 5.957], [6.908, 1.759, 14.348], [2.869, 7.014, 5.93], [2.08, 2.129, 12.267], [7.788, 0.97, 9.007], [6.238, 1.427, 8.796], [0.658, 9.84, 6.38], [8.818, 4.761, 9.806], [2.009, 0.063, 5.826], [0.4, 6.188, 10.387], [0.725, 9.852, 7.989], [7.849, 0.612, 10.571], [5.747, 8.828, 14.575], [3.978, 0.544, 7.613], [3.627, 3.347, 6.238], [10.442, 4.717, 9.847], [1.281, 0.922, 10.038], [5.976, 8.555, 7.55], [4.214, 4.76, 5.639], [7.401, 4.099, 7.749], [2.322, 5.787, 12.689], [8.542, 10.086, 12.947], [4.172, 2.163, 9.952], [5.457, 2.023, 13.581], [1.566, 7.087, 9.686], [9.084, 0.124, 11.504], [3.901, 4.231, 11.45], [0.781, 9.929, 9.62], [0.453, 3.492, 10.752], [4.566, 9.791, 5.474], [4.319, 6.324, 6.134], [10.031, 1.372, 11.917], [2.958, 6.375, 10.132], [6.806, 4.336, 22.71], [9.393, 2.582, 23.809], [4.143, 9.585, 23.802], [4.677, 3.908, 16.322], [9.395, 9.582, 23.806], [8.246, 0.836, 24.234], [5.397, 6.083, 22.226], [2.675, 6.085, 22.422], [1.559, 4.336, 22.713], [2.336, 4.568, 18.952], [4.361, 5.634, 15.318], [7.918, 1.024, 18.77], [9.392, 6.081, 23.808], [5.437, 4.338, 24.185], [1.433, 0.763, 20.564], [6.606, 4.442, 20.428], [0.186, 7.838, 24.175], [8.466, 9.141, 15.347], [5.962, 7.286, 18.243], [1.559, 7.836, 22.705], [6.894, 6.706, 15.492], [8.245, 4.336, 24.237], [1.424, 8.003, 20.596], [0.186, 4.331, 24.183], [8.49, 6.065, 18.174], [9.568, 8.369, 17.983], [10.125, 6.674, 17.05], [9.167, 0.637, 14.834], [3.995, 3.921, 19.871], [6.808, 7.83, 22.707], [9.41, 6.5, 15.137], [2.672, 2.588, 22.425], [4.29, 1.055, 19.842], [10.195, 4.342, 16.923], [1.168, 4.121, 20.476], [0.148, 2.578, 22.227], [0.132, 2.393, 20.093], [7.927, 6.081, 22.415], [6.276, 7.796, 20.548], [5.394, 2.594, 22.226], [6.81, 0.835, 22.707], [2.672, 9.586, 22.414], [10.476, 9.248, 20.116], [5.435, 0.837, 24.174], [5.435, 2.663, 20.181], [5.465, 9.721, 20.115], [8.246, 7.828, 24.234], [9.03, 2.879, 18.984], [7.922, 2.587, 22.42], [2.996, 7.839, 24.232], [8.934, 8.119, 20.53], [4.143, 2.587, 23.812], [0.39, 10.072, 14.224], [1.557, 0.835, 22.708], [7.012, 3.683, 16.144], [2.996, 0.834, 24.233], [1.45, 2.357, 18.507], [0.145, 9.586, 22.221], [5.437, 7.836, 24.178], [7.873, 7.863, 18.949], [2.594, 0.564, 18.894], [2.995, 4.339, 24.242], [4.144, 6.086, 23.811], [5.33, 5.969, 19.848], [5.395, 9.581, 22.219], [2.977, 0.233, 16.836], [3.786, 9.285, 19.254], [6.738, 0.899, 20.575], [0.152, 6.081, 22.228], [3.592, 7.82, 16.858], [0.186, 0.83, 24.181], [7.919, 9.583, 22.425], [2.825, 3.882, 17.045], [4.799, 6.554, 12.03], [5.203, 1.907, 16.327], [6.953, 9.721, 18.657], [1.244, 6.152, 18.098], [5.243, 7.224, 16.22], [1.646, 9.951, 15.695], [9.802, 7.5, 12.893], [2.637, 3.662, 13.422], [1.28, 9.595, 18.385], [7.637, 4.234, 18.1], [7.914, 1.114, 16.598], [9.506, 0.567, 19.847], [3.121, 9.172, 14.337], [0.757, 3.01, 16.109], [0.846, 6.55, 14.067], [1.272, 4.582, 14.706], [4.612, 0.684, 13.719], [1.96, 1.946, 15.107], [0.051, 0.701, 16.419], [6.525, 2.45, 18.521], [3.438, 6.242, 19.533], [2.406, 7.815, 18.738], [5.451, 4.99, 17.842], [8.185, 7.923, 13.896], [1.034, 7.831, 15.773]]}, "run_times": ["melt and quench of 2 cells with the learned potential PET-MAD, 64 runs (170 atoms): 2,720 to 5,560 s each on 4 vCPUs (AMD EPYC, Intel Xeon).", "r²SCAN relaxation, 128 runs (170 atoms): 458 to 3,159 s each on 16 vCPUs (AMD EPYC, Intel Xeon).", "HSE06 single point, 4 runs (170 atoms): 828 to 1,350 s each on 16 vCPUs (AMD EPYC, Intel Xeon)."]}